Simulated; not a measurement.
{"material": "amorphous Hf₀.₉B₀.₁O₁.₉₅ on GaN", "family": "amorphous insulators on GaN and silicon carbide", "design": {"channel": "GaN", "host": "Hf", "guest": "B", "share": 0.1, "nitrogen": 0}, "what": "band alignment of amorphous Hf₀.₉B₀.₁O₁.₉₅ on GaN(0001)", "method": "The line-up is the mean of 10 stacks in r²SCAN, and the insulator's edges are the median of 6 vibrating cells in dielectric-dependent PBE0. All were quenched with the learned potential PET-MAD. The channel's edges are HSE06's, with spin–orbit coupling. The code is our DFT code, but for the channel's lattice and spin–orbit shift and the permittivity, which are VASP's. The interfaces are abrupt, with no interlayer. A stack has a gap if r²SCAN gives it over 0.3 eV at its one k-point. The others are averaged in, and the barriers are unsound if they are the majority. The optical permittivity is from r²SCAN in VASP.", "check_against_measurements": {"summary": "Barriers for holes were compared with 18 photoemission values from three groups, mostly of simple oxides on GaN. A change of insulator within one group's values was 0.63 eV off, against 1.03 eV for predicting no change, but among the metal oxides alone it was hardly better than predicting no change. Barriers for electrons failed the same check (1.6 eV off, no better than no change), and oxynitrides, the interface's own dipole and the other properties are unchecked.", "properties": {"barrier for holes": {"bar": "missed, with an error in a change of 0.63 eV, where 0.5 was allowed and predicting no change gives 1.03", "least_change_taken_as_resolved": "0.65 eV"}}, "failed": {"barrier for electrons": "an error in a change of 1.63 eV, against a bar of 0.50 and 1.60 for predicting no change"}}, "known_limit": "Against 12 measured cases on GaN and SiC, ten of this method's conduction edges were within about 0.8 eV, as often high as low. MgO's was about 3 eV too low, and that of an oxide of Al and Ti 1.5 eV too high. So a change in the barrier for electrons between insulators was no better than predicting none.", "caveats": ["By our own rule, a cell is partly crystallised if its cations' strongest Bragg peak is over half a perfect crystal's. Glassy ones have 0.15 to 0.4 of it, and some lie between.", "The hybrid's gaps of these glasses can miss those of real films by about 2 eV either way. Silica's is 9.9 eV against a measured 8.9 (Afanas'ev and Stesmans, 2000), and MgO's barriers on GaN are 2.3 eV for holes and 0.1 for electrons, against a measured 1.2 and 2.8 (Supardan and colleagues, 2019)."], "against_photoemission": "This very pair wasn't compared. In the check's HfO₂ on GaN, the barrier for holes is 0.31 eV above the median of 2 series of measurements (whose values span 1.3 eV). This design may miss by another amount.", "percent_of_stacks_with_a_gap": 100.0, "channel_gap_ev": 3.154, "values": {"electron_barrier_ev": 2.176, "hole_barrier_ev": 0.943, "insulator_gap_ev": 6.273, "density_g_cm3": 8.177, "optical_permittivity": 3.828}, "standard_errors_of_sampling": {"electron_barrier_ev": 0.095, "hole_barrier_ev": 0.102, "insulator_gap_ev": 0.069, "density_g_cm3": 0.143, "optical_permittivity": 0.072}, "partly_crystallised_but_counted_with_the_rest": {"stacks": "0 of 10", "cells_of_the_glass": "1 of 6"}, "definitions": "The barrier for holes is the channel's valence edge less the insulator's, and that for electrons is the insulator's conduction edge less the channel's. By our own rule, the glass's valence edge passes over one filled level for every 20 anions, which in oxides usually puts it 0.2 to 0.7 eV under the highest, and with nitrogen can put it further. Its conduction edge passes over up to as many empty levels that are spread over fewer than ten atoms.", "run_times": ["r²SCAN and HSE06 on the channel's crystal in our DFT code (4 atoms): 11 s on 16 vCPUs (Intel Xeon).", "melt, quench and vibrations of the glass with PET-MAD, 6 runs (103 atoms): 1,745 to 2,161 s each on 4 vCPUs (AMD EPYC).", "r²SCAN relaxation of the glass in our DFT code, 6 runs (103 atoms): 133 to 695 s each on 16 vCPUs (AMD EPYC, Intel Xeon).", "levels of the glass in our DFT code, once with HSE06 and twice with dielectric-dependent PBE0, 6 runs (103 atoms): 471 to 980 s each on 16 vCPUs (AMD EPYC).", "melt and quench of the insulator on the channel with PET-MAD, 10 runs (286 atoms): 1,378 to 2,727 s each on 16 vCPUs (AMD EPYC, Intel Xeon).", "r²SCAN relaxation of the stack in our DFT code, 10 runs (376 atoms): 336 to 963 s each on 16 vCPUs (AMD EPYC, Intel Xeon)."]}